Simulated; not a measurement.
{"formula": "Rb3CeBi3S8", "space_group": "R-3m", "property": "electric field gradients and quadrupole couplings", "method": {"name": "r²SCAN+rVV10", "program": "dft", "known_error": "In our tests on 74 crystals, 83 quadrupole couplings of various elements lay typically 10% from the measured ones, and within 25% four times in five, though small ones can be far off."}, "notes": ["The gradients are for atoms at rest. Vzz is the tensor's principal value of largest size. A coupling is the size of eQVzz/h, for the isotope's tabulated quadrupole moment Q (Stone, IAEA, INDC(NDS)-0833, 2021, and for Bi arXiv:2503.19488). A site's number counts its element's sites in the structure's order. The gradients are calculated with harder PAW data than usual, which can change the gradients at elements other than Bi by about a tenth.", "Spin–orbit coupling is left out, which can move the gradients at and beside Ce and Bi. In our tests it moved some heavy elements' by next to nothing, and Bi's in Bi₂Se₃ by over half.", "The remaining notes are on the crystal's structure and ground state.", "r²SCAN leaves the 4f electron of trivalent Ce at the Fermi level, which can make an insulator a metal. A partly filled 4f shell has several states in r²SCAN, and a calculation can end in one that is up to 0.1 eV per atom above the lowest."], "caution": "Some of these results are doubtful; see the notes after them.", "values": {"sites": {"Rb": {"Vzz_1e21_V_per_m2": -5.43, "asymmetry": 0.39, "isotope": "87Rb", "quadrupole_coupling_size_MHz": 17.5, "highest_NQR_line_MHz": 8.98}, "Ce": {"Vzz_1e21_V_per_m2": 6.57, "asymmetry": 0.0}, "Bi": {"Vzz_1e21_V_per_m2": -4.57, "asymmetry": 0.93, "Vzz_axis": "at 61° to its shortest bond (to S)", "isotope": "209Bi", "quadrupole_coupling_size_MHz": 46.6, "highest_NQR_line_MHz": 7.2}, "S1": {"Vzz_1e21_V_per_m2": -0.94, "asymmetry": 0.0, "isotope": "33S", "quadrupole_coupling_size_MHz": 1.58, "highest_NQR_line_MHz": 0.788}, "S2": {"Vzz_1e21_V_per_m2": -5.85, "asymmetry": 0.13, "isotope": "33S", "quadrupole_coupling_size_MHz": 9.82, "highest_NQR_line_MHz": 4.92}}}, "structure": {"cell": {"a": 8.178, "c": 23.307}, "sites": [["Rb", "9d", 0.5, 0, 0.5], ["Ce", "3a", 0, 0, 0], ["Bi", "9e", 0.5, 0, 0], ["S", "6c", 0, 0, 0.2659], ["S", "18h", 0.1618, 0.8382, 0.0646]], "relaxed_in": "r²SCAN+rVV10", "starting_structure": "a calculated one from the Alexandria database"}, "ground_state": {"method": "r²SCAN+rVV10", "program": "dft", "energy_above_hull_meV_per_atom": 18, "magnetic_order": "none"}, "notes_on_the_results": {"notes": ["By Löwdin's projections, Bi's p orbital along the axis of Vzz holds 0.71 electrons, and the two across it 0.70 each on average. These counts move charge from anions to cations, so they compare only between sites with like neighbours, and to about 0.03 electron. In our tests an imbalance of under 0.2 electron followed the gradient poorly.", "Where the asymmetry is near 1, Vzz's sign and axis say little.", "The remaining notes are on the crystal's structure and ground state.", "Spin–orbit coupling narrows the gap in r²SCAN+rVV10 little, if at all. In our tests on such compounds of Pb, Bi or Po, that gap was typically 20 to 30% narrower than HSE06's, which may itself be too wide.", "Its Ce comes out tetravalent, with no moment, which is doubtful in a compound without N, O, F or Cl: in our tests Ce was trivalent in all 30 such compounds that had a gap and a measured structure, though most of their formulas ask for that. So the real crystal, if it exists, may have moments on Ce, and then a narrower gap or none, whatever the method's usual error."]}, "run_times": {"this_property": ["r²SCAN+rVV10 single point with electric field gradients (15 atoms, 108 k-points, 800 eV cutoff): 8.3 min on 4 vCPUs (AMD EPYC).", "r²SCAN+rVV10 single point (15 atoms, 108 k-points): 53 s on 4 vCPUs (AMD EPYC).", "Together these used 37 vCPU-minutes."]}}